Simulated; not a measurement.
{"formula": "Li4SeO5", "space_group": "C2/c", "property": "point defect", "of": {"defect": "Cu on Li's site", "site": ["Li", "8f", 0.1063, 0.1717, 0.4432]}, "method": {"name": "r²SCAN supercell at one k-point, searched from several starting structures in PBEsol, relaxed in VASP, given its energies by single points in our DFT code, corrected for its size, and set against HSE06's band edges", "program": "VASP 6.6.1 for the supercells' structures, with our DFT code for their energies, our DFT code for the band edges and the permittivity, and pydefect 0.10.1 for the correction", "known_error": "Twenty-nine levels of Ti to Cu, nearly all in tetrahedral semiconductors, were 0.2 eV from measured ones on average, but both in gaps of over 3.5 eV were 0.8 too high; formation energies were 0.5 eV off for Schottky and Frenkel pairs, nearly all in halides, and a like calculation of neutral oxygen vacancies was 0.8 eV off. All those tests but the oxygen vacancies' had VASP's energies for the supercells, and not our DFT code's. The cells weren't relaxed again in our DFT code, which would usually change the energies only slightly. A capture's relaxation and emission peak are more sensitive to that."}, "notes": ["Where Cu has a partly filled d or f shell, its levels are less sure, since r²SCAN misplaces such a shell.", "The remaining notes are on the crystal's structure and ground state.", "The gap in r²SCAN is typically 20 to 30% too narrow, by our tests."], "caution": "Some of these results are doubtful; see the notes after them.", "values": {"host_band_gap_eV": 4.81, "stable_charges": [2, 1, 0, -2], "transition_levels": [{"charges": "+2/+1", "above_valence_band_eV": null, "below_conduction_band_eV": null}, {"charges": "+1/0", "above_valence_band_eV": 2.58, "below_conduction_band_eV": 2.22}, {"charges": "0/-2", "above_valence_band_eV": 4.23, "below_conduction_band_eV": 0.58}], "formation_energy_with_fermi_level_at_valence_band_top_eV": {"+2": null, "+1": -0.65, "0": 1.93, "-1": 6.26, "-2": 10.39}, "formation_energy_with_fermi_level_in_mid_gap_eV": 1.75, "growth_for_these_energies": {"favours_the_defect": "most", "chemical_potentials_from_elements_at_0_K_eV": {"Cu": -0.69, "Li": -2.46}, "in_equilibrium_with": ["O₂ gas at 1000 K and 1 bar", "solid Li₃CuO₃ from the Materials Project", "solid Li₂SeO₃ (structure by analogy)"]}, "unpaired_electrons": {"+2": 0, "+1": 1, "0": 0, "-2": 0}, "capture_of_a_carrier": {"charge_before": 0, "captures": "hole", "zero_phonon_line_eV": 2.58, "relaxation_energy_eV": 0.89, "mean_phonon_energy_meV": 65, "huang_rhys_factor": 13.7, "classical_barrier_to_nonradiative_capture_eV": 0.8, "emission_peak_if_radiative_eV": 1.69, "emission_width_at_300_K_eV": 0.61}}, "structure": {"cell": {"a": 8.692, "b": 5.725, "c": 7.797, "beta": 98.22}, "sites": [["Li", "8f", 0.1063, 0.1717, 0.4432], ["Li", "8f", 0.1984, 0.3354, 0.1464], ["Se", "4e", 0, 0.6714, 0.25], ["O", "4e", 0, 0.3711, 0.25], ["O", "8f", 0.0889, 0.1785, 0.9265], ["O", "8f", 0.178, 0.3288, 0.6596]], "relaxed_in": "r²SCAN", "starting_structure": "a calculated one from the Materials Project"}, "ground_state": {"method": "r²SCAN", "program": "our DFT code", "energy_above_hull_meV_per_atom": 0, "magnetic_order": "none"}, "notes_on_the_results": {"notes": ["Charges from +2 to −2 were calculated, in a supercell of 80 atoms whose images lie 9.7 Å apart. There, at one mean-value k-point, away from Γ, VASP relaxed 19 defect structures with PBEsol, and then, with r²SCAN, the best at each charge that the defect held. A relaxation stops, often at its first step in the second functional, once it is predicted to gain under 4 meV more in the first or 8 meV in the second, and that gain is counted. One that runs out of steps may have up to 50 meV left. The size correction (after Kumagai and Oba) uses a static permittivity of 5.8 to 12.8 by axis. Of two sites it is on the one that is lowest at a charge of 0, by 0.30 eV in PBEsol. Its other charges were started only there, and on another site its levels may differ.", "Aligned by the mean electrostatic potential, HSE06's valence-band top lies 0.88 eV below r²SCAN's, and its conduction-band bottom 0.49 eV above r²SCAN's, whose gap is 3.44 eV with the supercell's settings. Unless it is said below, a deep level stays put while those edges move, so its depth changes by that edge's shift.", "The formation energies and levels are from single points in our DFT code with r²SCAN, at the same k-point, on the structures that VASP relaxed: the perfect cell's and the defect's at charges of +2, +1, 0, −1 and −2. The elements' energies are our DFT code's too, as the chemical potentials are. The structures, the spins, the orbitals that decide which states count and the relaxation that follows a capture are VASP's. So are r²SCAN's own gap and band edges above, and the energy by which the perfect crystal traps a carrier, which therefore compares only roughly with the energies here.", "The level (0/−2) takes more than one electron at once (negative U), and there the charge −1 lies 0.10 eV higher.", "At a charge of 0, it has 5 O at 2.01 to 2.22 Å, where Li had 5 O at 1.93 to 2.14 Å. At a charge of +1, with one unpaired electron and 64% of the atoms' spin on one Cu, it has 5 O at 1.91 to 2.19 Å, where Li had 5 O at 1.93 to 2.14 Å. At a charge of +2, it has 4 O at 1.76 to 1.90 Å, where Li had 5 O at 1.93 to 2.14 Å (of which 1 O is now 2.28 Å away), and lies 0.3 Å off the site. At a charge of −2, it has 4 O at 1.80 to 2.28 Å, where Li had 5 O at 1.93 to 2.14 Å (of which 1 O is now 2.51 Å away), and lies 0.3 Å off the site, and one O atom has moved 1.1 Å off its site.", "At a charge of 0 the defect can capture a hole from the valence-band top, which frees 2.58 eV. The atoms then move, by 1.9 amu^½ Å in mass-weighted distance, and give 0.89 eV to phonons, so the emission peaks at 1.69 eV. Of that relaxation, 0.42 eV is the correction for the cell's size, mostly for the ions' polarisation beyond it. The motion and its forces are only those within the cell. By the forces that set off that motion, the phonons' mean energy is 65 meV, and so the Huang–Rhys factor is 14. That makes the band 0.57 eV wide at half its height in the cold, and 0.61 eV at 300 K. The two states' parabolas cross 0.80 eV up, which is the classical barrier to capture without light. Any error in HSE06's gap passes into these energies. Stiff modes rule the phonons' mean energy, so the Huang–Rhys factor is a lower bound. This isn't the light of a transition within Cu's own d or f shells, which wasn't calculated. The hole is taken from its band's edge, though by this method it first traps itself in this crystal, by 0.94 eV, which would lower the zero-phonon line by as much. In our tests in GaN, this method's emission peaks were 0.15 to 0.9 eV too low.", "O₂ is taken as no richer than at 1000 K and 1 bar, and all else is at 0 K. With the Fermi level near enough to the valence-band top its energy may be below zero, and if so it would form until it had pushed the Fermi level back.", "By this method, the last hole at a charge of +2 is bound hardly more deeply, if at all, than one that traps itself in the perfect crystal, which gains 0.94 eV with its self-interaction avoided. So it may belong or pass to the host, and that charge may not be stable. By this method, the last electron at a charge of −2 is bound hardly more deeply, if at all, than one that traps itself in the perfect crystal, which gains 0.98 eV with its self-interaction avoided. So it may belong or pass to the host, and that charge may not be stable. Each charge's spin was chosen at a k-point that splits degenerate levels, and in PBEsol unless another came close there, so a higher one may be the true one. An electron that might trap itself beside it wasn't sought. Only the nearest neighbours are listed, so longer bonds may be left out. HSE06 often makes so wide a gap too narrow, by a few tenths of an eV or, in the widest, by over 2 eV, so levels may lie further from one edge or both than is given, and one just inside the true gap may be missed. The edges' error also passes into the formation energies of charged states, and of those with a shallow or localised carrier.", "At one or more charges, the potentials at the distant atoms, on which the correction for the supercell's size is aligned, disagree among themselves. So that correction is unusually uncertain there, and the values that it's likeliest to spoil aren't given.", "The remaining notes are on the crystal's structure and ground state.", "Learned potentials relaxed some other structures of this formula and put them higher, and DFT didn't calculate them, so one may still be lower."]}, "run_times": {"this_property": ["Our DFT code, r²SCAN single point (20 atoms, 48 k-points): 14 s on 4 vCPUs (Intel Xeon Platinum 8175M).", "Our DFT code, HSE06 single point with band energies (20 atoms, 30 k-points, bands at 2 k-points): 23 s on 16 vCPUs (AMD EPYC).", "Our DFT code, r²SCAN single point with band energies (20 atoms, 108 k-points, bands at 4 k-points): 7 s on 4 vCPUs (AMD EPYC).", "Our DFT code, r²SCAN DFPT Γ-point phonons, permittivity and Born charges with their ground state (20 atoms, 48 k-points, further k-points of its own for the field's response): 25 s on 16 vCPUs (AMD EPYC).", "pydefect, finite-size charge corrections, 21 runs: 2 to 3 s each on 4 vCPUs (AMD EPYC), summing to 53 s.", "Our DFT code, r²SCAN single point, 6 runs (80 atoms, 1 k-point): from 15 s to 54 s (spin-polarised, charged cell) on 4 vCPUs (Intel Xeon), summing to 2.8 min.", "Its runs, timed or not, include those on the perfect crystal, and any on an element, but not those behind its hull of competing phases."]}}